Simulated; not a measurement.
{"formula": "ZrRhP", "space_group": "P2_1/m", "property": "Bader charges", "method": {"name": "r²SCAN, with Bader's analysis of the density", "program": "our DFT code", "known_error": "In our tests on over 100 crystals, our DFT code's and VASP's mean charges of an element differed by 0.01 e in the median, and by about 0.3 e at most, in perchlorates, where our DFT code's match a calculation with all the electrons."}, "notes": ["Sites are numbered by element in the order of the structure's list, and are given only where an element's atoms differ by 0.05 e or more.", "A Bader charge is not an oxidation state: in a salt it's usually smaller, and in an alloy it also counts how the atoms share the space.", "Our own script averages the atoms' charges, and gives any maximum of the density on a bond between two like atoms of a non-metal or metalloid to those atoms.", "Electrons between the atoms, as in an electride, count as an atom's unless the density has a maximum there."], "caution": "The crystal's structure or ground state is in some doubt; see the notes after the results.", "values": {"mean_charges_e": {"Zr": 1.68, "Rh": -0.61, "P": -1.07}, "charges_of_unlike_sites_e": {"Rh1": -0.53, "Rh2": -0.64, "Rh3": -0.66, "P1": -0.95, "P2": -1.18, "P3": -1.09}, "mean_basin_volumes_Å3": {"Zr": 12.9, "Rh": 16.6, "P": 16.5}}, "structure": {"cell": {"a": 6.481, "b": 3.823, "c": 11.131, "beta": 90.36}, "sites": [["Zr", "2e", 0.029, 0.25, 0.2095], ["Zr", "2e", 0.5297, 0.25, 0.1201], ["Zr", "2e", 0.6555, 0.25, 0.4212], ["Rh", "2e", 0.0099, 0.25, 0.5919], ["Rh", "2e", 0.1463, 0.25, 0.9581], ["Rh", "2e", 0.6303, 0.25, 0.7066], ["P", "2e", 0.2388, 0.25, 0.4171], ["P", "2e", 0.266, 0.25, 0.75], ["P", "2e", 0.7589, 0.25, 0.9176]], "relaxed_in": "r²SCAN", "starting_structure": "a calculated one from the Alexandria database"}, "ground_state": {"method": "r²SCAN", "program": "our DFT code", "energy_above_hull_meV_per_atom": 19, "magnetic_order": "none"}, "notes_on_the_results": {"notes": ["The remaining notes are on the crystal's structure and ground state.", "The crystal lies 19 meV per atom above another structure of this formula, one from the Materials Project in space group Pnma."]}, "run_times": {"this_property": ["Our DFT code, r²SCAN single point with Bader charges (18 atoms, 336 k-points): 21 s on 16 vCPUs (Intel Xeon)."]}}